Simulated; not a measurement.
{"formula": "Y5Cu", "space_group": "P4/mmm", "property": "relaxed structure and formation energy", "method": {"name": "r²SCAN", "program": "dft", "known_error": "On alloys and other crystals with few anions or none in our tests, it missed measured formation enthalpies by 0.05 eV per atom and volumes by 1.5% on average. Its competing phases and elements may have used any of our builds. Put on one zero, their energies agreed within 0.13 meV per atom in nine of ten, but about one magnetic run in fifty ended in another state."}, "notes": ["A learned potential took the relaxation's first steps, and DFT finished it. No distortion of lower symmetry was looked for, except any that an order of spins or orbitals brings, so the crystal may be unstable against one.", "The hull is built from a list of measured and predicted phases of these elements, in the same method. Most of those were relaxed by a learned potential and then loosely by DFT, which in a few left the potential's cell as it was.", "In our tests the cohesive energies of 22 transition metals missed by 0.4 eV per atom on average, and a compound carries its elements' errors in proportion.", "The states at the Fermi level are averaged over about 0.1 eV.", "A label such as Y1 counts that element's sites, in the structure's order.", "The formation energy is relative to hcp Y (ferromagnetic in r²SCAN, unlike the real metal; the moments lower that metal by about 40 meV per Y atom) and fcc Cu.", "Our list of phases has no other structure of this formula, so none was compared.", "r²SCAN can give a metal moments that are too large, or that the real one lacks, and can choose the wrong order."], "caution": "Some of these results are doubtful; see the notes after them.", "values": {"formation_energy_eV_per_atom": -0.022, "energy_above_hull_meV_per_atom": 59, "cohesive_energy_eV_per_atom": 4.1, "band_gap_eV": 0.0, "states_at_fermi_level_per_eV_per_atom": 1.09, "unenhanced_sommerfeld_coefficient_mJ_per_K2_per_mol_of_atoms": 2.56, "density_g_per_cm3": 4.8, "volume_Å3_per_atom": 29.28, "magnetic_order": "antiferromagnetic", "kind_of_order_is_decided_in_this_method": true, "net_moment_μB_per_formula_unit": 0.0, "dimensions_of_bonding": 3, "is_polar": false, "nearest_neighbours_Å": {"Y–Cu": 3.02, "Y–Y": 3.34}, "neighbours": {"Y1": "12 Y (4 at 3.55 and 8 at 3.62 Å) [cuboctahedron]", "Y2": "4 Cu at 3.02 Å and 9 Y (1 at 3.34, 4 at 3.55 and 4 at 3.68 Å)", "Y3": "12 Y (4 at 3.55, 4 at 3.62 and 4 at 3.68 Å) [cuboctahedron]", "Cu": "8 Y at 3.02 Å [cube]"}, "shortest_distances_of_other_pairs_Å": {"Cu–Cu": 3.55}, "lowest_mixture_of_other_formulas": [{"formula": "Y", "share_of_atoms": 0.667}, {"formula": "YCu", "space_group": "Pnma", "share_of_atoms": 0.333, "formation_energy_eV_per_atom": -0.242, "structure_is_from": "the Materials Project"}], "energy_above_that_mixture_meV_per_atom": 59}, "structure": {"cell": {"a": 3.553, "c": 13.918}, "sites": [["Y", "1a", 0, 0, 0], ["Y", "2g", 0, 0, 0.38], ["Y", "2h", 0.5, 0.5, 0.1869], ["Cu", "1d", 0.5, 0.5, 0.5]], "relaxed_in": "r²SCAN", "before_relaxation": {"source": "a calculated one from the Alexandria database", "space_group": "P4/mmm", "cell": {"a": 3.525, "c": 13.896}, "sites": [["Y", "1a", 0, 0, 0], ["Y", "2g", 0, 0, 0.3768], ["Y", "2h", 0.5, 0.5, 0.1842], ["Cu", "1d", 0.5, 0.5, 0.5]]}}, "notes_on_the_results": {"notes": ["The relaxed crystal is itself among the listed phases, one from Alexandria.", "In its magnetic order, a distortion shifts atoms by up to 0.01 Å, which is averaged out in the structure that is given."]}, "run_times": {"relaxation_and_ground_state": ["The learned potential PET-MAD, first guess at the structure, which DFT may not use (6 atoms): 14 s on 4 vCPUs (AMD EPYC).", "r²SCAN single point, 16 runs: from 10 s (6 atoms, 256 k-points, light settings) to 67 s (6 atoms, 256 k-points, spin-polarised, light settings) on 4 vCPUs, summing to 8.8 min.", "r²SCAN single point, 8 runs (12 atoms, 128 k-points, spin-polarised, light settings): 17 to 50 s each on 16 vCPUs (AMD EPYC), summing to 3.9 min.", "r²SCAN relaxation, 4 runs (spin-polarised): from 21 s (6 atoms, 256 k-points, 6 steps) to 92 s (12 atoms, 256 k-points, 2 steps) on 16 vCPUs (AMD EPYC), summing to 3.7 min.", "r²SCAN single point, 4 runs (12 atoms, 128 k-points, spin-polarised, light settings): 76 s to 1.9 min each on 4 vCPUs (AMD EPYC), summing to 6.4 min.", "r²SCAN single point, 4 runs (12 atoms, 128 k-points, spin-polarised, light settings): 29 to 38 s each on 16 vCPUs (AMD EPYC), summing to 2.2 min.", "r²SCAN single point with band energies (12 atoms, 256 k-points, bands at 132 k-points, spin-polarised): 1.9 min on 16 vCPUs (AMD EPYC).", "Together these used 4.1 vCPU-hours."]}}